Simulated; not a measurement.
{"formula": "FeSi", "space_group": "P2_13", "property": "an insulator's band gap by Slater's half-occupation idea, a semilocal stand-in for GW", "method": {"name": "the DFT-1/2 method, starting from the crystal as relaxed in HSE06", "program": "VASP 6.6.1; Quantum ESPRESSO 7.5 for the free atoms' tabulated potentials", "in_general": "Ferreira, Marques and Teles's method (2008) adds to PBEsol the change in an atom's potential on losing half an electron, cut off to give the widest gap. It is self-consistent, without spin–orbit coupling. Against Tran and Blaha's measured gaps (2017), ours average 0.3 eV too wide for 32 semiconductors (at worst 1.0), and too narrow for five wide-gap oxides (0.5), seven wide-gap halides (1.0), and copper(I) oxide and halides (0.9). Quantum ESPRESSO's atomic code gives that change in the potential, and VASP the levels. Our own scripts trim the change, add it to the PAW data, choose the shells and radii, and find the band edges.", "caveats": ["The method is poor for magnets. In our tests the gaps of Fe₂O₃, MnO and NiO lay 0.6, 1.6 and 3.3 eV under the measured ones, Cr₂O₃'s wasn't widened, and CoO's and EuO's stayed closed. Both spins have the same correction here, but Doumont, Tran and Blaha (2019) did little better on the first five with one that depends on the spin. It can also err the other way: ferromagnetic GdN got a least direct gap of 1.9 eV, for a measured optical gap of 0.9 (Trodahl et al., 2007)."]}, "notes": ["The method is poor for magnets. In our tests the gaps of Fe₂O₃, MnO and NiO lay 0.6, 1.6 and 3.3 eV under the measured ones, Cr₂O₃'s wasn't widened, and CoO's and EuO's stayed closed. Both spins have the same correction here, but Doumont, Tran and Blaha (2019) did little better on the first five with one that depends on the spin. It can also err the other way: ferromagnetic GdN got a least direct gap of 1.9 eV, for a measured optical gap of 0.9 (Trodahl et al., 2007)."], "values": {"band_gap_in_PBEsol-1/2_in_eV": null, "excess_of_the_least_direct_gap_over_the_band_gap_in_PBEsol-1/2_in_eV": null}, "structure": {"cell": {"a": 4.502}, "sites": [["Fe", "4a", 0.1115, 0.1115, 0.1115], ["Si", "4a", 0.4037, 0.4037, 0.4037]], "relaxed_in": "HSE06", "starting_structure": "a calculated one from the Materials Project"}, "notes_on_the_results": {"notes": ["Band gap in PBEsol-1/2, by VASP, on the structure and in the magnetic order that HSE06 gave: not settled, since it ended without a gap, and its open shell may be in other orbitals than the ground state's: it began from free atoms.", "Moments within atomic spheres in PBEsol-1/2: Fe 0.77 to 0.98 μB (HSE06 has 1.91 to 2.05)."]}, "run_times": {"this_calculation": ["VASP, PBEsol-1/2 ground state and band-edge search, with the coarser runs that choose the correction (16 atoms, 100 k-points, spin-polarised): 77 min on 16 vCPUs (AMD EPYC)."]}}